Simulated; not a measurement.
{"material": "amorphous Al₇₂Ti₁₅Te₁₃ oxide", "family": "optical oxide films and glasses", "design": {"base": "Al", "second": "Te", "second_percent": 13, "third": "Ti", "third_percent": 15, "fourth": null, "fourth_percent": 0}, "nominal_atomic_percent": {"Al": 27.27, "O": 62.12, "Te": 4.92, "Ti": 5.68}, "method": "One cell of this glass, which learned potentials quenched from the melt and DFT then relaxed. One cell's values scatter about the glass's. Springs kept the hot anions from pairing. So fast a quench leaves more disorder than a real glass has, and the composition may really crystallise or unmix. VASP then calculated the cells in r²SCAN+rVV10 at one k-point, without spin. A learned potential proposes how the ions follow a strain or a field, and directions in which it slides are pinned. That can leave one cell's modulus a fifth too high. The moduli are Voigt's averages, an upper bound. Neighbours are counted within 1.32 times the cation's usual distance to its three nearest anions, and their means are over the cations. The mean bond length averages each kind of bond's median. The formation energy is from the elements' crystals and molecules, with no correction. The electrons' responses are plain r²SCAN's. The spectrum is of independent electrons on a finer mesh, with the empty bands raised by HSE06's shift. Tauc's line is fitted where α is 30,000 to 200,000 per cm, and no gap is given where it ends well below the cells' lowest transitions. The index is at 633 nm, from ε∞ in a finite field, with that spectrum's dispersion.", "check_against_measurements": {"summary": "Against measurements on dense films and bulk glasses of oxides and oxynitrides, this method's mean error, and its root-mean-square error in a change, were: density 1% low and 5% (45 cases); Young's modulus 18% low and 21% (29 cases); index 1% high and 3% (34 cases); dielectric constant κ 3% low and 37% (76 cases); Tauc gap 13% low and 23% (31 cases, and 1 with no value). Over amorphous materials of all sorts, they were 1% high and 2% for 50 bond lengths, and 1% high and 13% for 53 coordination numbers. No formation energy or thermal conductivity was compared.", "properties": {"density": {"bar": "met", "least_change_taken_as_resolved": "12%"}, "Young's modulus": {"bar": "missed, with an error in a change of 21% (23% among films), against a bar of 11% and 64% for predicting no change", "least_change_taken_as_resolved": "26%"}, "refractive index": {"bar": "missed, with an error in a change of 4.1% among films, against a bar of 3.5% and 19% for predicting no change", "least_change_taken_as_resolved": "7%"}, "dielectric constant κ": {"bar": "missed, with an error in a change of 37% (45% among films), against a bar of 15% and 90% for predicting no change", "least_change_taken_as_resolved": "57%"}, "Tauc gap": {"bar": "missed, with an error in a change of 23%, against a bar of 9% and 39% for predicting no change", "least_change_taken_as_resolved": "26%"}, "mean bond length": {"bar": "missed, with an error in a change of 2.7% among films, against a bar of 2% and 22% for predicting no change", "least_change_taken_as_resolved": "4%"}, "mean coordination number": {"bar": "missed, with an error in a change of 13% (15% among films), against a bar of 10% and 69% for predicting no change", "least_change_taken_as_resolved": "17%"}}}, "atoms_in_the_cell": {"Al": 28, "O": 64, "Te": 5, "Ti": 6}, "density_g_per_cm3": 3.768, "youngs_modulus_gpa": 136.294, "mean_coordination": 4.897, "mean_bond_length_angstrom": 1.862, "formation_energy_ev_per_atom": -2.923, "static_dielectric_constant": 12.667, "refractive_index": 1.885, "tauc_gap_ev": 4.046, "bulk_modulus_gpa": 105.142, "shear_modulus_gpa": 53.076, "electronic_dielectric_constant": 3.435, "hse06_gap_between_levels_at_gamma_ev": 3.883, "failures": [], "structure_from_the_learned_potential": {"cubic_cell_side_angstrom": 10.619, "positions_angstrom": {"Al": [[9.869, 0.284, 6.194], [9.523, 2.355, 1.067], [7.766, 10.431, 10.301], [5.81, 3.339, 3.119], [10.409, 6.506, 9.861], [1.886, 7.203, 3.923], [8.814, 8.838, 8.415], [8.959, 2.747, 4.021], [2.007, 0.94, 0.777], [1.607, 9.965, 5.094], [4.643, 0.124, 10.133], [7.501, 8.176, 6.101], [2.534, 6.227, 0.912], [9.145, 10.53, 3.427], [2.871, 10.174, 7.487], [1.218, 3.828, 10.496], [0.633, 4.727, 2.821], [3.478, 1.491, 3.746], [3.684, 2.53, 8.869], [1.521, 4.715, 7.877], [6.042, 10.251, 7.698], [9.646, 7.358, 2.365], [10.575, 3.845, 5.768], [5.222, 4.85, 10.501], [4.692, 8.438, 5.023], [1.683, 1.792, 6.469], [10.473, 9.138, 0.705], [6.307, 2.482, 0.413]], "O": [[3.589, 6.979, 4.779], [9.645, 9.152, 2.332], [7.708, 3.662, 3.04], [1.714, 3.612, 6.464], [0.1, 5.401, 6.715], [2.157, 8.83, 8.398], [6.255, 2.707, 4.927], [8.513, 1.21, 5.008], [9.306, 1.507, 2.592], [10.462, 10.33, 4.604], [2.883, 0.7, 2.299], [7.332, 10.15, 3.719], [2.012, 9.082, 3.633], [1.419, 9.901, 0.756], [2.644, 7.401, 2.141], [4.738, 3.209, 7.511], [4.94, 3.183, 10.08], [6.546, 5.026, 6.475], [0.073, 3.508, 4.003], [7.511, 7.461, 7.83], [2.369, 3.676, 9.162], [8.209, 6.377, 2.338], [3.964, 3.166, 3.547], [5.028, 0.66, 4.133], [6.102, 4.358, 1.335], [6.128, 5.562, 9.196], [3.283, 1.241, 10.207], [6.283, 7.314, 5.111], [5.947, 1.774, 2.047], [3.401, 9.453, 5.91], [10.462, 2.124, 6.495], [0.289, 4.85, 9.342], [7.241, 9.67, 8.783], [5.406, 5.086, 3.763], [2.9, 1.36, 7.683], [6.236, 0.932, 10.117], [4.506, 10.073, 8.493], [4.518, 9.741, 0.923], [10.119, 7.485, 8.364], [4.702, 9.011, 3.269], [4.018, 5.996, 0.119], [9.037, 9.098, 6.588], [0.236, 6.472, 3.271], [10.474, 7.351, 0.791], [6.175, 9.463, 6.1], [8.608, 5.987, 10.185], [2.611, 6.08, 7.595], [8.736, 6.91, 5.482], [8.004, 3.158, 0.341], [8.769, 3.936, 5.458], [9.885, 4.143, 1.598], [1.709, 4.74, 1.307], [2.166, 5.268, 3.835], [9.16, 0.474, 7.857], [6.363, 1.157, 6.914], [7.174, 9.891, 1.242], [1.097, 10.547, 6.747], [1.774, 6.887, 10.049], [1.029, 7.836, 5.502], [7.726, 2.969, 8.175], [9.257, 9.303, 10.082], [2.24, 1.154, 4.902], [0.742, 2.222, 0.514], [9.051, 1.135, 10.348]], "Te": [[9.367, 2.147, 8.627], [7.363, 5.552, 4.784], [3.207, 7.349, 8.841], [3.778, 4.94, 4.806], [7.804, 5.644, 8.437]], "Ti": [[8.049, 4.767, 1.492], [6.299, 3.09, 6.802], [10.345, 7.194, 6.466], [6.584, 0.758, 5.077], [5.937, 10.368, 2.382], [3.139, 9.222, 2.19]]}}, "structure_relaxed_by_dft": {"cubic_cell_side_angstrom": 10.603, "positions_angstrom": {"Al": [[9.85, 0.279, 6.194], [9.508, 2.351, 1.062], [7.748, 10.408, 10.28], [5.799, 3.329, 3.101], [10.424, 6.518, 9.843], [1.89, 7.184, 3.911], [8.812, 8.822, 8.406], [8.935, 2.743, 4.021], [2.004, 0.947, 0.769], [1.598, 9.927, 5.102], [4.632, 0.12, 10.127], [7.502, 8.164, 6.092], [2.55, 6.218, 0.897], [9.132, 10.514, 3.432], [2.864, 10.166, 7.492], [1.216, 3.83, 10.464], [0.635, 4.716, 2.822], [3.465, 1.483, 3.742], [3.681, 2.54, 8.843], [1.507, 4.722, 7.851], [6.021, 10.228, 7.685], [9.633, 7.346, 2.364], [10.539, 3.843, 5.768], [5.229, 4.848, 10.473], [4.686, 8.418, 5.028], [1.672, 1.792, 6.458], [10.451, 9.135, 0.713], [6.294, 2.474, 0.409]], "O": [[3.594, 6.95, 4.772], [9.621, 9.141, 2.332], [7.688, 3.658, 3.039], [1.702, 3.611, 6.447], [0.076, 5.397, 6.708], [2.154, 8.835, 8.43], [6.254, 2.693, 4.916], [8.496, 1.203, 5.009], [9.279, 1.503, 2.59], [10.445, 10.302, 4.605], [2.874, 0.711, 2.288], [7.32, 10.128, 3.72], [2.02, 9.065, 3.634], [1.407, 9.897, 0.758], [2.641, 7.384, 2.138], [4.72, 3.236, 7.483], [4.941, 3.181, 10.047], [6.534, 5.021, 6.454], [0.066, 3.502, 4.001], [7.553, 7.43, 7.82], [2.376, 3.698, 9.136], [8.196, 6.367, 2.311], [3.961, 3.159, 3.542], [5.003, 0.643, 4.138], [6.083, 4.324, 1.339], [6.167, 5.539, 9.183], [3.282, 1.25, 10.19], [6.27, 7.289, 5.123], [5.945, 1.756, 2.041], [3.398, 9.42, 5.928], [10.435, 2.116, 6.497], [0.284, 4.855, 9.321], [7.229, 9.646, 8.758], [5.4, 5.07, 3.782], [2.894, 1.371, 7.67], [6.227, 0.923, 10.096], [4.492, 10.055, 8.489], [4.487, 9.708, 0.918], [10.137, 7.494, 8.349], [4.701, 8.98, 3.271], [4.046, 6.016, 0.122], [9.033, 9.089, 6.578], [0.237, 6.459, 3.272], [10.474, 7.352, 0.794], [6.171, 9.436, 6.094], [8.618, 6.017, 10.151], [2.565, 6.107, 7.553], [8.724, 6.913, 5.451], [7.993, 3.16, 0.323], [8.736, 3.928, 5.46], [9.862, 4.138, 1.606], [1.697, 4.745, 1.294], [2.178, 5.25, 3.823], [9.127, 0.478, 7.851], [6.304, 1.152, 6.9], [7.148, 9.855, 1.226], [1.091, 10.528, 6.752], [1.794, 6.859, 10.009], [1.037, 7.831, 5.489], [7.7, 2.934, 8.163], [9.244, 9.294, 10.068], [2.232, 1.141, 4.901], [0.737, 2.226, 0.501], [9.028, 1.134, 10.329]], "Te": [[9.35, 2.138, 8.62], [7.333, 5.557, 4.778], [3.204, 7.344, 8.794], [3.767, 4.925, 4.812], [7.838, 5.623, 8.435]], "Ti": [[8.033, 4.755, 1.493], [6.291, 3.092, 6.798], [10.325, 7.195, 6.454], [6.562, 0.765, 5.074], [5.932, 10.322, 2.389], [3.129, 9.205, 2.184]]}}, "run_times": ["melt and quench on the learned potential PET-MAD-S 1.6, 6 runs (100 to 103 atoms): 3,271 to 4,920 s each on 4 vCPUs (AMD EPYC, Intel Xeon).", "r²SCAN+rVV10 relaxation in VASP, 6 runs (100 to 103 atoms): 295 to 1,176 s each on 16 vCPUs (AMD EPYC, Intel Xeon).", "r²SCAN response to a field in VASP, 4 runs (100 to 103 atoms): 677 to 1,210 s each on 16 vCPUs (AMD EPYC, Intel Xeon).", "r²SCAN+rVV10 force constants in VASP, 4 runs (100 to 103 atoms): 484 to 723 s each on 16 vCPUs (AMD EPYC, Intel Xeon).", "r²SCAN+rVV10 elastic constants in VASP, 6 runs (100 to 103 atoms): 772 to 1,123 s each on 16 vCPUs (AMD EPYC, Intel Xeon).", "HSE06 levels in VASP, 4 runs (100 to 103 atoms): 116 to 171 s each on 16 vCPUs (AMD EPYC, Intel Xeon).", "r²SCAN optical spectrum in VASP, 4 runs (100 to 103 atoms): 434 to 626 s each on 16 vCPUs (AMD EPYC, Intel Xeon)."]}